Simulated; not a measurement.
{"formula": "Pb2InGaS5", "space_group": "Cmc2_1", "property": "electric field gradients and quadrupole couplings", "method": {"name": "r²SCAN", "program": "dft", "known_error": "In our tests on 74 crystals, 83 quadrupole couplings of various elements lay typically 10% from the measured ones, and within 25% four times in five, though small ones can be far off."}, "notes": ["The gradients are for atoms at rest. Vzz is the tensor's principal value of largest size. A coupling is the size of eQVzz/h, for the isotope's tabulated quadrupole moment Q (Stone, IAEA, INDC(NDS)-0833, 2021). A site's number counts its element's sites in the structure's order.", "Spin–orbit coupling is left out, which can move the gradients at and beside Pb and In. In our tests it moved some heavy elements' by next to nothing, and Bi's in Bi₂Se₃ by over half.", "We haven't compared a gradient at Pb1 and Pb2 with measurement, so the known error doesn't cover it.", "The remaining notes are on the crystal's structure and ground state.", "Without spin–orbit coupling, the gap in r²SCAN of a compound of Pb, Bi or Po can be far wider than the real one, as it is in PbTe and Bi₂Te₃.", "With spin–orbit coupling a gap in r²SCAN is usually too narrow, so it needn't be nearer the real one than the gap without."], "caution": "Some of these results are doubtful; see the notes after them.", "values": {"sites": {"Pb1": {"Vzz_1e21_V_per_m2": -16.4, "asymmetry": 0.82}, "Pb2": {"Vzz_1e21_V_per_m2": 24.3, "asymmetry": 0.01}, "In": {"Vzz_1e21_V_per_m2": 2.69, "asymmetry": 0.8, "isotope": "115In", "quadrupole_coupling_size_MHz": 50.1, "highest_NQR_line_MHz": 7.91}, "Ga": {"Vzz_1e21_V_per_m2": -4.42, "asymmetry": 0.36, "Vzz_axis": "towards a neighbouring S", "isotope": "69Ga", "quadrupole_coupling_size_MHz": 18.3, "highest_NQR_line_MHz": 9.33}, "S1": {"Vzz_1e21_V_per_m2": 8.1, "asymmetry": 0.39, "isotope": "33S", "quadrupole_coupling_size_MHz": 13.6, "highest_NQR_line_MHz": 6.97}, "S2": {"Vzz_1e21_V_per_m2": -3.41, "asymmetry": 0.93, "isotope": "33S", "quadrupole_coupling_size_MHz": 5.73, "highest_NQR_line_MHz": 3.25}, "S3": {"Vzz_1e21_V_per_m2": 2.73, "asymmetry": 0.93, "isotope": "33S", "quadrupole_coupling_size_MHz": 4.57, "highest_NQR_line_MHz": 2.59}, "S4": {"Vzz_1e21_V_per_m2": 2.28, "asymmetry": 0.26, "isotope": "33S", "quadrupole_coupling_size_MHz": 3.82, "highest_NQR_line_MHz": 1.93}, "S5": {"Vzz_1e21_V_per_m2": 6.14, "asymmetry": 0.36, "isotope": "33S", "quadrupole_coupling_size_MHz": 10.3, "highest_NQR_line_MHz": 5.26}}}, "structure": {"cell": {"a": 3.832, "b": 17.528, "c": 12.62}, "sites": [["Pb", "4a", 0, 0.1261, 0], ["Pb", "4a", 0, 0.1256, 0.3485], ["In", "4a", 0, 0.2038, 0.6414], ["Ga", "4a", 0, 0.4456, 0.2393], ["S", "4a", 0, 0.0434, 0.6348], ["S", "4a", 0, 0.2904, 1], ["S", "4a", 0, 0.3177, 0.2836], ["S", "4a", 0, 0.3509, 0.6575], ["S", "4a", 0, 0.4895, 0.891]], "relaxed_in": "r²SCAN", "starting_structure": "a calculated one from the Alexandria database"}, "ground_state": {"method": "r²SCAN", "program": "dft", "energy_above_hull_meV_per_atom": 3, "magnetic_order": "none"}, "notes_on_the_results": {"notes": ["By Löwdin's projections, Ga's p orbital along the axis of Vzz holds 0.58 electrons, and the two across it 0.56 each on average. These counts move charge from anions to cations, so they compare only between sites with like neighbours, and to about 0.03 electron. In our tests an imbalance of under 0.2 electron followed the gradient poorly.", "Where the asymmetry is near 1, Vzz's sign and axis say little."]}, "run_times": {"this_property": ["r²SCAN single point with electric field gradients (18 atoms, 120 k-points): 92 s on 4 vCPUs (Intel Xeon).", "r²SCAN single point (18 atoms, 120 k-points): 2.3 min on 4 vCPUs (Intel Xeon).", "Together these used 15 vCPU-minutes."]}}